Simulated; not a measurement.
{"formula": "FeNb4Te4", "space_group": "Pbam", "property": "relaxed structure and formation energy", "method": {"name": "r²SCAN+rVV10", "program": "dft", "known_error": "On crystals of molecules or chains in our tests, it missed measured formation enthalpies by 0.07 eV per atom and volumes by 3% on average. Its competing phases and elements may have used any of our builds. Put on one zero, their energies agreed within 0.13 meV per atom in nine of ten, but about one magnetic run in fifty ended in another state."}, "notes": ["The values with spin–orbit coupling rest on a further run, with no atom moved and the spins started along c. All the others leave it out.", "The hull is built from a list of measured and predicted phases of these elements, in the same method. Most of those were relaxed by a learned potential and then loosely by DFT, which in a few left the potential's cell as it was.", "In our tests the cohesive energies of 22 transition metals missed by 0.4 eV per atom on average, and a compound carries its elements' errors in proportion.", "The states at the Fermi level are averaged over about 0.1 eV.", "A label such as Nb1 counts that element's sites, in the structure's order.", "The formation energy is relative to ferromagnetic bcc Fe, bcc Nb and trigonal Te.", "Our list of phases has no other structure of this formula, so none was compared.", "r²SCAN+rVV10 can give a metal moments that are too large, or that the real one lacks, and can choose the wrong order."], "caution": "Some of these results are doubtful; see the notes after them.", "structure": {"cell": {"a": 10.615, "b": 18.381, "c": 4.803}, "sites": [["Fe", "4e", 0, 0, 0.25], ["Nb", "4g", 0.1046, 0.1117, 0], ["Nb", "4g", 0.1953, 0.939, 0], ["Nb", "4h", 0.0646, 0.8784, 0.5], ["Nb", "4h", 0.2127, 0.036, 0.5], ["Te", "4g", 0.1054, 0.7932, 0], ["Te", "4g", 0.142, 0.5628, 0], ["Te", "4h", 0.1682, 0.3972, 0.5], ["Te", "4h", 0.1755, 0.1884, 0.5]], "relaxed_in": "r²SCAN+rVV10", "before_relaxation": {"source": "a calculated one from the Materials Project", "space_group": "Pbam", "cell": {"a": 10.655, "b": 18.47, "c": 4.889}, "sites": [["Fe", "4e", 0, 0, 0.2493], ["Nb", "4g", 0.1007, 0.1108, 0], ["Nb", "4g", 0.1939, 0.9415, 0], ["Nb", "4h", 0.0657, 0.8808, 0.5], ["Nb", "4h", 0.2085, 0.0374, 0.5], ["Te", "4g", 0.1102, 0.7949, 0], ["Te", "4g", 0.144, 0.5648, 0], ["Te", "4h", 0.168, 0.4004, 0.5], ["Te", "4h", 0.1714, 0.1898, 0.5]]}}, "values": {"formation_energy_eV_per_atom": -0.462, "energy_above_hull_meV_per_atom": 0, "cohesive_energy_eV_per_atom": 5.13, "band_gap_eV": 0.0, "states_at_fermi_level_per_eV_per_atom": 0.44, "unenhanced_sommerfeld_coefficient_mJ_per_K2_per_mol_of_atoms": 1.05, "density_g_per_cm3": 6.65, "volume_Å3_per_atom": 26.03, "magnetic_order": "ferromagnetic", "kind_of_order_is_decided_in_this_method": false, "net_moment_μB_per_formula_unit": 2.01, "formation_energy_with_spin_orbit_eV_per_atom": -0.459, "band_gap_with_spin_orbit_eV": 0.0, "states_at_fermi_level_with_spin_orbit_per_eV_per_atom": 0.47, "dimensions_of_bonding": 1, "is_polar": false, "nearest_neighbours_Å": {"Fe–Fe": 2.4, "Fe–Nb": 2.62, "Nb–Te": 2.83}, "neighbours": {"Fe": "2 Fe at 2.40 Å and 8 Nb at 2.62 to 2.65 Å", "Nb1, Nb2, Nb3 and Nb4": "2 Fe at 2.62 to 2.65 Å, 4 Te at 2.83 to 2.91 Å and 6 Nb at 2.99 to 3.34 Å", "Te1, Te2, Te3 and Te4": "4 Nb at 2.83 to 2.91 Å"}, "lowest_mixture_of_other_formulas": [{"formula": "Nb9Te8", "space_group": "P1", "share_of_atoms": 0.63, "formation_energy_eV_per_atom": -0.492, "structure_is_by_analogy": true}, {"formula": "Nb3Te4", "space_group": "P6_3/m", "share_of_atoms": 0.259, "formation_energy_eV_per_atom": -0.561, "structure_is_from": "the Materials Project"}, {"formula": "Fe", "share_of_atoms": 0.111}], "energy_above_that_mixture_meV_per_atom": -6}, "notes_on_the_results": {"notes": ["DFT reaches this structure both by itself and after a learned potential has taken the relaxation's first steps. No distortion of lower symmetry was looked for, except any that an order of spins or orbitals brings, so the crystal may be unstable against one.", "Through its 4 Te, each Nb shares edges with 4 Nb, and corners with 4 Nb (Nb–Te–Nb 71 to 113°). That count leaves out Fe.", "The strongest bonds, judged by their lengths, form chains, and the shortest contact between those is Te–Te at 3.80 Å.", "The relaxed crystal is itself among the listed phases, one from the Materials Project, and the Materials Project or the COD lists a sample in its space group.", "The magnetic order is undecided, since the lowest states are too close to rank with confidence."]}, "run_times": {"relaxation_and_ground_state": ["The learned potential PET-OMat, first guess at the structure, which DFT may not use (36 atoms): 17 s on 4 vCPUs (AMD EPYC).", "r²SCAN+rVV10 single point, 17 runs: from 26 s (36 atoms, 8 k-points, spin-polarised) to 25 min (72 atoms, 28 k-points, spin-polarised, light settings) on 16 vCPUs (AMD EPYC), summing to 48 min.", "r²SCAN+rVV10 relaxation, 10 runs: from 53 s (36 atoms, 42 k-points, 6 steps) to 17 min (36 atoms, 42 k-points, spin-polarised, 9 steps) on 16 vCPUs, summing to 52 min.", "r²SCAN+rVV10 single point, 8 runs (spin-polarised, light settings): from 3.2 min (36 atoms, 60 k-points) to 11 min (72 atoms, 36 k-points) on 16 vCPUs, summing to 55 min.", "r²SCAN+rVV10 relaxation (36 atoms, 42 k-points, spin-polarised, 10 steps): 41 min on 16 vCPUs (AMD EPYC).", "r²SCAN+rVV10 relaxation (72 atoms, 48 k-points, spin-polarised, 6 steps): 9.1 min on 16 vCPUs (AMD EPYC).", "r²SCAN+rVV10 single point with band energies (36 atoms, 96 k-points, bands at 81 k-points, spin-polarised): 3.1 min on 16 vCPUs (AMD EPYC).", "r²SCAN+rVV10 single point with density of states (36 atoms, 24 k-points, 192-point k-mesh for the density of states, spin-polarised): 88 s on 16 vCPUs (AMD EPYC).", "r²SCAN+rVV10+SOC single point with density of states (36 atoms, 24 k-points, 192-point k-mesh for the density of states): 5.5 min on 16 vCPUs (AMD EPYC).", "Together these used 57 vCPU-hours."]}}